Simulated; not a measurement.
{"formula": "CsTmS2", "space_group": "R-3m", "property": "point defect", "of": {"defect": "Mg on Tm's site"}, "method": {"name": "r²SCAN+rVV10 supercell at one k-point, searched from several starting structures in PBEsol, corrected for its size, and set against HSE06's band edges", "program": "VASP 6.6.1, with our DFT code for the band edges and the permittivity, and pydefect 0.10.1 for the correction", "known_error": "Twenty-four acceptors' levels were 0.26 eV from measured ones on average, and mostly too deep, and localised holes were up to 0.8 eV too deep; formation energies were 0.5 eV off for Schottky and Frenkel pairs, nearly all in halides, and a like calculation of neutral oxygen vacancies was 0.8 eV off."}, "notes": ["Charges from +1 to −1 were calculated, in a supercell of 48 atoms whose images lie 11.5 Å apart. There, at one mean-value k-point, away from Γ, VASP relaxed nine defect structures with PBEsol, and then, with r²SCAN+rVV10, the best at each charge that the defect held. A relaxation stops, often at its first step in the second functional, once it is predicted to gain under 4 meV more in the first or 8 meV in the second, and that gain is counted. One that runs out of steps may have up to 50 meV left. The size correction (after Kumagai and Oba) uses a static permittivity of 8.8 to 12.7 by axis.", "The remaining notes are on the crystal's structure and ground state.", "Tm is calculated as trivalent, with its 4f electrons held in the core, so their moment and levels are left out. Its PAW file is pslibrary's, regenerated with an added f projector that was set by agreement with VASP.", "Tm's empty 4f level may really lie below the conduction band, and narrow the gap.", "The gap in r²SCAN+rVV10 is usually too narrow, unless a real 4f level lies inside it."], "caution": "Some of these results are doubtful; see the notes after them.", "structure": {"cell": {"a": 3.995, "c": 23.999}, "sites": [["Cs", "3a", 0, 0, 0], ["Tm", "3b", 0, 0, 0.5], ["S", "6c", 0, 0, 0.2269]], "relaxed_in": "r²SCAN+rVV10", "starting_structure": "a calculated one from the Materials Project"}, "values": {"host_band_gap_eV": 3.0, "stable_charges": [1, 0, -1], "transition_levels": [{"charges": "+1/0", "above_valence_band_eV": null, "below_conduction_band_eV": null}, {"charges": "0/-1", "above_valence_band_eV": 0.59, "below_conduction_band_eV": 2.41, "kind": "hole localised at the defect"}], "formation_energy_with_fermi_level_at_valence_band_top_eV": {"+1": 1.12, "0": 1.43, "-1": 2.02}, "formation_energy_with_fermi_level_in_mid_gap_eV": 0.52, "growth_for_these_energies": {"favours_the_defect": "most", "chemical_potentials_from_elements_at_0_K_eV": {"Mg": -3.13, "Tm": -6.02}, "in_equilibrium_with": ["solid Cs₂S₃ from the Materials Project", "solid MgS from the Materials Project", "solid Cs₂Mg₃S₄ (structure by analogy)"]}, "unpaired_electrons_outside_4f_shells": {"+1": 0, "0": 1, "-1": 0}, "capture_of_a_carrier": {"charge_before": 0, "captures": "electron", "zero_phonon_line_eV": 2.41, "relaxation_energy_eV": 0.79, "mean_phonon_energy_meV": 26, "huang_rhys_factor": 30.6, "classical_barrier_to_nonradiative_capture_eV": 0.83, "emission_peak_if_radiative_eV": 1.62, "emission_width_at_300_K_eV": 0.49}}, "ground_state": {"method": "r²SCAN+rVV10", "program": "our DFT code", "energy_above_hull_meV_per_atom": 0, "magnetic_order_without_4f_moments": "none"}, "notes_on_the_results": {"notes": ["Aligned by the mean electrostatic potential, HSE06's valence-band top lies 0.37 eV below r²SCAN+rVV10's, and its conduction-band bottom 0.23 eV above r²SCAN+rVV10's, whose gap is 2.40 eV with the supercell's settings. The 4f electrons of Tm are held in the core, so any band edge, level or trapping that they would bring is left out. Unless it is said below, a deep level stays put while those edges move, so its depth changes by that edge's shift.", "The level (+1/0) isn't settled, since if the localised hole comes out too deep, it comes out too near the valence band. The crossing (+1/−1) doesn't depend on that, and lies 0.45 eV above the valence-band top. At the level (0/−1) the hole is localised on a pair of S that were 3.69 Å apart. Its energy is taken from the orbital that it empties, in the distorted cell with that orbital filled, since r²SCAN would spread it out, and moves with the valence-band top from r²SCAN to HSE06.", "At a charge of −1, it has 6 S at 2.71 to 2.75 Å, where Tm had 6 S at 2.72 Å. At a charge of +1, it has 6 S at 2.47 to 2.80 Å, where Tm had 6 S at 2.72 Å, and lies 0.5 Å off the site, and 2 S atoms have moved 0.8 Å towards the defect's site, and two S have formed a bond of 2.15 Å. At a charge of 0 the defect has the localised hole. It is shared by two S, which close from 3.69 to 3.21 Å and hold 39% of its orbital each.", "At a charge of 0 the defect can capture an electron from the conduction-band bottom, which frees 2.41 eV. The atoms then move, by 3.6 amu^½ Å in mass-weighted distance, and give 0.79 eV to phonons, so the emission peaks at 1.62 eV. Of that relaxation, 0.21 eV is the correction for the cell's size, mostly for the ions' polarisation beyond it. The motion and its forces are only those within the cell. By the forces that set off that motion, the phonons' mean energy is 26 meV, and so the Huang–Rhys factor is 31. That makes the band 0.33 eV wide at half its height in the cold, and 0.49 eV at 300 K. The two states' parabolas cross 0.83 eV up, which is the classical barrier to capture without light. Any error in HSE06's gap passes into these energies. Stiff modes rule the phonons' mean energy, so the Huang–Rhys factor is a lower bound. In our tests in GaN, this method's emission peaks were 0.15 to 0.9 eV too low.", "These numbers aren't settled, and are only for information. Counted from the valence-band top, the runs put the level (+1/0) at 0.31 eV.", "With the Fermi level less than 0.98 eV below the conduction-band bottom its energy is below zero, so it would form until it had pushed the Fermi level back.", "The charge 0 is stable by only 0.14 eV, which is within this method's error, so it may not be stable at all. This Mg has no valence electron left to give once the defect's charge is −1, so at +1 the further holes are on the host's atoms. Only the nearest neighbours are listed, so longer bonds may be left out. HSE06 often makes so wide a gap too narrow, by a few tenths of an eV or, in the widest, by over 2 eV, so levels may lie further from one edge or both than is given, and one just inside the true gap may be missed. The edges' error also passes into the formation energies of charged states, and of those with a shallow or localised carrier.", "Another form of this crystal is 2 meV per atom lower, so this one may be unstable to a distortion that this supercell can't hold."]}, "run_times": {"this_property": ["Our DFT code, r²SCAN single point, 2 runs (4 atoms): 5 s (100 k-points) and 6 s (392 k-points) on 4 vCPUs (AMD EPYC).", "Our DFT code, r²SCAN single point with band energies, 3 runs (4 atoms): from 6 s (100 k-points, bands at 13 k-points) to 7 s (100 k-points, bands at 60 k-points) on 4 vCPUs (AMD EPYC), summing to 19 s.", "Our DFT code, HSE06 single point with band energies (4 atoms, 100 k-points, bands at 1 k-point): 16 s on 16 vCPUs (AMD EPYC).", "Our DFT code, r²SCAN DFPT Γ-point phonons, permittivity and Born charges with their ground state (4 atoms, 100 k-points, 240-point k-mesh for the field's response in a reduced basis, 1,600-point k-mesh for the sum of the electric susceptibility): 3.3 min on 4 vCPUs (AMD EPYC).", "pydefect, finite-size charge corrections, 12 runs: 2 to 4 s each on 4 vCPUs (AMD EPYC), summing to 27 s.", "Its runs, timed or not, include those on the perfect crystal, and any on an element, but not those behind its hull of competing phases."]}}